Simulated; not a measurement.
{"formula": "LaPtIn3", "space_group": "I4mm", "property": "optical response and colour of a metal", "method": {"name": "r²SCAN", "program": "dft", "known_error": "In our tests on 21 metals, its reflectance near 633 nm missed the measured one by 4 percentage points in the median, but by 19 to 28 in copper, TiN and AuAl₂, and in an earlier test by 38 in VN."}, "notes": ["The spectrum is that of independent particles, without local fields or spin–orbit coupling. The free electrons' damping isn't calculated, but taken as 0.1 eV. The transitions between bands are smeared by 0.1 eV, and their lifetimes, which would smooth peaks and dips, are left out.", "A reflectance is a flat surface's at normal incidence, and the colour is that of its mirror reflection in daylight. They and ε are means over polarisations. The film is free-standing and has that mean ε, and the sunlight is AM1.5G. The sphere is far smaller than the wavelength, and a value for a range is a mean over photon energy. The dip is the lowest clear local minimum from 390 to 750 nm, and its place is only rough.", "r²SCAN misplaces the f levels of La, so the transitions from or to them are unreliable.", "The lowest plasmon is taken as the first energy at which ε₁ rises through zero with an ε₂ under 2, or under 5 if that zero is sharp. The strongest peak of energy loss can lie far higher. Over 8 eV ε₁ often grazes zero, so the plasmon can be many eV wide, and another zero could have counted. Its energy hasn't been tested against measurement."], "structure": {"cell": {"a": 4.547, "c": 12.023}, "sites": [["La", "2a", 0, 0, 0], ["Pt", "2a", 0, 0, 0.3895], ["In", "2a", 0, 0, 0.606], ["In", "4b", 0, 0.5, 0.2656]], "relaxed_in": "r²SCAN", "starting_structure": "a calculated one from the Open Quantum Materials Database"}, "values": {"unscreened_plasma_energy_of_free_electrons_eV": 4.74, "least_unscreened_plasma_energy_over_polarisations_eV": 4.31, "polarisation_of_plasmon_and_onset": "across c", "lowest_plasmon_eV": 11.73, "interband_onset_eV": null, "reflectance_percent": {"450 nm": 50, "550 nm": 52, "633 nm": 54, "650 nm": 56}, "permittivity_at_633_nm": {"ε1": -2.2, "ε2": 18}, "dip_in_reflectance": {"wavelength_nm": 450, "reflectance_percent": 50}, "interband_ε2": {"0.5 eV": 40, "0.75 eV": 32, "1 eV": 29, "1.25 eV": 27, "1.5 eV": 26, "2 eV": 17, "3 eV": 16, "5 eV": 6.0}, "plasmonic_quality_−ε1/ε2_at_633_nm": 0.12, "colour_CIELAB": {"L*": 78, "a*": 0, "b*": 1, "C*": 1}, "sunlight_absorbed_by_an_opaque_piece_percent": 41, "daylight_through_a_10_nm_film_percent": 25, "width_of_hyperbolic_range_eV": 0.0, "absorption_of_a_small_sphere_in_water_um2_per_um3": {"400 to 700 nm": 16, "700 to 1350 nm": 5.3}, "mean_interband_ε2_from_800_to_2500_nm": 30}, "ground_state": {"method": "r²SCAN", "program": "dft", "energy_above_hull_meV_per_atom": 34, "magnetic_order": "none"}, "notes_on_the_results": {"notes": ["The free electrons' plasma energy is 4.74 eV (4.9 across c and 4.3 along c). The plasmon is given for light polarised across c, where the crystal conducts best. With the transitions between bands, the lowest plasmon lies at 11.73 eV, where that polarisation's ε₁ rises through zero and ε₂, with the free electrons' part, is 0.68.", "Up to 8 eV, the mean ε₂ of the transitions between bands has a local peak of 40 at 0.6 eV. For light polarised across c, the ε₂ of the transitions between bands is already over 1 at 0.3 eV, the lowest energy that is looked at, so no onset is given. A clear window, in which it stays under 1 just above the plasmon, is looked for only where the plasmon lies under 5 eV.", "At 633 nm, by axis, ε is −3.6 + 17i across c and 0.79 + 19i along c. Depending on the polarisation, it reflects 56% across c and 52% along c, a contrast of 4 points.", "The absorption of a small sphere of it in water has no strong, clear peak between 0.5 and 5 eV, but rises to 86 μm² per μm³ by 5 eV. The sphere's plasmon needs ε₁ near −3.5 and a small ε₂.", "From 1.29 eV to 2.44 eV, ε₁ is negative for one polarisation and positive for another, and that is the widest of several such stretches. But to count as hyperbolic it has to be larger in size than ε₂ in both, and no such range is 0.05 eV wide. Within that stretch it comes nearest at 2.09 eV, where ε is −2.2 + 16i across c and 2.4 + 18i along c.", "The remaining notes are on the crystal's structure and ground state.", "Another structure of this formula, one built by analogy with a form of SmPtIn₃, in space group Pm-3n, lies 24 meV per atom below the crystal."]}, "run_times": {"this_property": ["r²SCAN single point with independent-particle optics (5 atoms, 512 k-points, 87 bands, k·p interpolation between the k-points): 87 s on 4 vCPUs (Intel Xeon)."]}}